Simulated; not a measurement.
{"material": "amorphous Ta₀.₆Dy₀.₄O₂.₁ on 4H-SiC", "family": "amorphous insulators on GaN and silicon carbide", "design": {"channel": "4H-SiC", "host": "Ta", "guest": "Dy", "share": 0.4, "nitrogen": 0}, "what": "one periodic stack of amorphous Ta₀.₆Dy₀.₄O₂.₁ and 4H-SiC(0001), with two interfaces", "formula": "Dy12Ta18C120H24O75Si120", "method": "Quenched from the melt with the learned potential PET-MAD, and partly relaxed in r²SCAN (our DFT code) with the channel's inner planes held. The barriers use this stack's line-up, HSE06 edges for the channel, and dielectric-dependent PBE0 edges for the vibrating glass. The channel is two mirrored halves, whose backs are capped with hydrogen and face each other across a gap.", "check_against_measurements": {"summary": "Barriers for holes were compared with 18 photoemission values from three groups, mostly of simple oxides on GaN. A change of insulator within one group's values was 0.63 eV off, against 1.03 eV for predicting no change, but among the metal oxides alone it was hardly better than predicting no change. Barriers for electrons failed the same check (1.6 eV off, no better than no change), and oxynitrides, the interface's own dipole and the other properties are unchecked.", "properties": {"barrier for holes": {"bar": "missed, with an error in a change of 0.63 eV, where 0.5 was allowed and predicting no change gives 1.03", "least_change_taken_as_resolved": "0.65 eV"}}, "failed": {"barrier for electrons": "an error in a change of 1.63 eV, against a bar of 0.50 and 1.60 for predicting no change"}}, "known_limit": "Against 12 measured cases on GaN and SiC, ten of this method's conduction edges were within about 0.8 eV, as often high as low. MgO's was about 3 eV too low, and that of an oxide of Al and Ti 1.5 eV too high. So a change in the barrier for electrons between insulators was no better than predicting none. Where our DFT code holds a lanthanide's 4f shell in the core, it uses pslibrary's PAW files with an added f projector. That projector was set by agreement with VASP, so a repeat in VASP isn't wholly independent.", "caveats": ["The learned potential treated Dy as Y. DFT has Dy with its 4f shell in the core, so the edges leave out any 4f levels.", "By our own rule, a cell is partly crystallised if its cations' strongest Bragg peak is over half a perfect crystal's. Glassy ones have 0.15 to 0.4 of it, and some lie between.", "The hybrid's gaps of these glasses can miss those of real films by about 2 eV either way. Silica's is 9.9 eV against a measured 8.9 (Afanas'ev and Stesmans, 2000), and MgO's barriers on GaN are 2.3 eV for holes and 0.1 for electrons, against a measured 1.2 and 2.8 (Supardan and colleagues, 2019)."], "quench_ps": 13.8, "partly_crystallised": false, "strongest_bragg_peak_of_the_cations": 0.421, "barriers_ev": {"electrons": 0.379, "holes": 2.439}, "r2scan_gap_at_one_k_point_ev": 2.516, "largest_force_left_ev_angstrom": 0.087, "structure_from_learned_potential": {"lattice_angstrom": [[9.228, 5.328, 0.0], [-9.228, 5.328, 0.0], [0.0, 0.0, 44.785]], "sites_fractional": [["Si", 0.0022, 0.5042, 0.614], ["Si", 0.1702, 0.8313, 0.6131], ["Si", 0.0021, 0.0006, 0.6131], ["Si", 0.1688, 0.3331, 0.6127], ["Si", 0.3324, 0.6644, 0.6109], ["Si", 0.3358, 0.1709, 0.6096], ["Si", 0.5048, 0.5037, 0.6129], ["Si", 0.6671, 0.8371, 0.6136], ["Si", 0.5021, 0.0025, 0.6114], ["Si", 0.6654, 0.3315, 0.6113], ["Si", 0.8367, 0.6677, 0.6139], ["Si", 0.8334, 0.1649, 0.6116], ["C", 0.1669, 0.6661, 0.5977], ["C", 0.3346, 0.0003, 0.5983], ["C", 0.1667, 0.1674, 0.5979], ["C", 0.335, 0.499, 0.5982], ["C", 0.5004, 0.8345, 0.5985], ["C", 0.503, 0.3371, 0.5971], ["C", 0.6712, 0.6719, 0.5993], ["C", 0.8344, 0.9995, 0.5983], ["C", 0.6678, 0.1664, 0.5974], ["C", 0.8339, 0.5, 0.5989], ["C", 0.0036, 0.8334, 0.5991], ["C", 0.0011, 0.3351, 0.5997], ["Si", 0.166, 0.6664, 0.5558], ["Si", 0.3332, 0.9994, 0.5557], ["Si", 0.1662, 0.1668, 0.5557], ["Si", 0.3335, 0.4994, 0.5559], ["Si", 0.5003, 0.8336, 0.5559], ["Si", 0.5008, 0.3347, 0.5554], ["Si", 0.6679, 0.6681, 0.5565], ["Si", 0.8333, 0.9993, 0.5561], ["Si", 0.6668, 0.1665, 0.5554], ["Si", 0.8336, 0.5003, 0.5563], ["Si", 0.0004, 0.833, 0.5565], ["Si", 0.0002, 0.334, 0.5564], ["C", 0.1667, 0.5, 0.5417], ["C", 0.3333, 0.8333, 0.5417], ["C", 0.1667, 1.0, 0.5417], ["C", 0.3333, 0.3333, 0.5417], ["C", 0.5, 0.6667, 0.5417], ["C", 0.5, 0.1667, 0.5417], ["C", 0.6667, 0.5, 0.5417], ["C", 0.8333, 0.8333, 0.5417], ["C", 0.6667, 1.0, 0.5417], ["C", 0.8333, 0.3333, 0.5417], ["C", 0.0, 0.6667, 0.5417], ["C", 0.0, 0.1667, 0.5417], ["Si", 0.1667, 0.5, 0.4995], ["Si", 0.3333, 0.8333, 0.4995], ["Si", 0.1667, 1.0, 0.4995], ["Si", 0.3333, 0.3333, 0.4995], ["Si", 0.5, 0.6667, 0.4995], ["Si", 0.5, 0.1667, 0.4995], ["Si", 0.6667, 0.5, 0.4995], ["Si", 0.8333, 0.8333, 0.4995], ["Si", 0.6667, 1.0, 0.4995], ["Si", 0.8333, 0.3333, 0.4995], ["Si", 0.0, 0.6667, 0.4995], ["Si", 0.0, 0.1667, 0.4995], ["C", 0.1667, 0.6667, 0.4854], ["C", 0.3333, 0.0, 0.4854], ["C", 0.1667, 0.1667, 0.4854], ["C", 0.3333, 0.5, 0.4854], ["C", 0.5, 0.8333, 0.4854], ["C", 0.5, 0.3333, 0.4854], ["C", 0.6667, 0.6667, 0.4854], ["C", 0.8333, 0.0, 0.4854], ["C", 0.6667, 0.1667, 0.4854], ["C", 0.8333, 0.5, 0.4854], ["C", 0.0, 0.8333, 0.4854], ["C", 0.0, 0.3333, 0.4854], ["Si", 0.1667, 0.6667, 0.4432], ["Si", 0.3333, 0.0, 0.4432], ["Si", 0.1667, 0.1667, 0.4432], ["Si", 0.3333, 0.5, 0.4432], ["Si", 0.5, 0.8333, 0.4432], ["Si", 0.5, 0.3333, 0.4432], ["Si", 0.6667, 0.6667, 0.4432], ["Si", 0.8333, 0.0, 0.4432], ["Si", 0.6667, 0.1667, 0.4432], ["Si", 0.8333, 0.5, 0.4432], ["Si", 0.0, 0.8333, 0.4432], ["Si", 0.0, 0.3333, 0.4432], ["C", 1.0, 0.5, 0.4293], ["C", 0.1667, 0.8333, 0.4293], ["C", 0.0, 0.0, 0.4293], ["C", 0.1667, 0.3333, 0.4293], ["C", 0.3333, 0.6667, 0.4293], ["C", 0.3333, 0.1667, 0.4293], ["C", 0.5, 0.5, 0.4293], ["C", 0.6667, 0.8333, 0.4293], ["C", 0.5, 1.0, 0.4293], ["C", 0.6667, 0.3333, 0.4293], ["C", 0.8333, 0.6667, 0.4293], ["C", 0.8333, 0.1667, 0.4293], ["Si", 1.0, 0.5, 0.387], ["Si", 0.1667, 0.8333, 0.387], ["Si", 0.0, 0.0, 0.387], ["Si", 0.1667, 0.3333, 0.387], ["Si", 0.3333, 0.6667, 0.387], ["Si", 0.3333, 0.1667, 0.387], ["Si", 0.5, 0.5, 0.387], ["Si", 0.6667, 0.8333, 0.387], ["Si", 0.5, 1.0, 0.387], ["Si", 0.6667, 0.3333, 0.387], ["Si", 0.8333, 0.6667, 0.387], ["Si", 0.8333, 0.1667, 0.387], ["C", 0.1667, 0.6667, 0.3729], ["C", 0.3333, 0.0, 0.3729], ["C", 0.1667, 0.1667, 0.3729], ["C", 0.3333, 0.5, 0.3729], ["C", 0.5, 0.8333, 0.3729], ["C", 0.5, 0.3333, 0.3729], ["C", 0.6667, 0.6667, 0.3729], ["C", 0.8333, 0.0, 0.3729], ["C", 0.6667, 0.1667, 0.3729], ["C", 0.8333, 0.5, 0.3729], ["C", 0.0, 0.8333, 0.3729], ["C", 0.0, 0.3333, 0.3729], ["H", 0.1667, 0.6667, 0.349], ["H", 0.3333, 0.0, 0.349], ["H", 0.1667, 0.1667, 0.349], ["H", 0.3333, 0.5, 0.349], ["H", 0.5, 0.8333, 0.349], ["H", 0.5, 0.3333, 0.349], ["H", 0.6667, 0.6667, 0.349], ["H", 0.8333, 0.0, 0.349], ["H", 0.6667, 0.1667, 0.349], ["H", 0.8333, 0.5, 0.349], ["H", 0.0, 0.8333, 0.349], ["H", 0.0, 0.3333, 0.349], ["Si", 0.0012, 0.503, 0.0024], ["Si", 0.1638, 0.8368, 0.0001], ["Si", 0.9977, 0.0047, 0.9992], ["Si", 0.1656, 0.3339, 0.0016], ["Si", 0.3347, 0.6684, 0.9982], ["Si", 0.3304, 0.1699, 0.0006], ["Si", 0.5027, 0.5034, 0.9988], ["Si", 0.67, 0.8392, 0.9996], ["Si", 0.4889, 0.9983, 0.9967], ["Si", 0.669, 0.3344, 0.9997], ["Si", 0.8294, 0.6647, 0.9979], ["Si", 0.8344, 0.171, 0.0007], ["C", 0.1688, 0.6708, 0.0136], ["C", 0.3302, 0.0027, 0.0142], ["C", 0.1638, 0.1667, 0.0149], ["C", 0.3348, 0.5018, 0.0134], ["C", 0.5, 0.837, 0.0124], ["C", 0.5018, 0.3362, 0.0132], ["C", 0.6663, 0.6699, 0.0134], ["C", 0.8336, 0.0043, 0.0142], ["C", 0.6625, 0.1646, 0.0124], ["C", 0.8327, 0.5014, 0.0145], ["C", 0.9951, 0.8346, 0.0126], ["C", 0.9997, 0.3353, 0.0153], ["Si", 0.1677, 0.6679, 0.056], ["Si", 0.3332, 0.0005, 0.056], ["Si", 0.1659, 0.166, 0.0565], ["Si", 0.3343, 0.5008, 0.0558], ["Si", 0.5, 0.8343, 0.0552], ["Si", 0.5005, 0.3341, 0.0558], ["Si", 0.6665, 0.6672, 0.0557], ["Si", 0.8334, 0.0006, 0.0562], ["Si", 0.6652, 0.1656, 0.0555], ["Si", 0.8328, 0.5004, 0.0563], ["Si", 0.9987, 0.8335, 0.0554], ["Si", 0.9998, 0.3333, 0.0568], ["C", 0.1667, 0.5, 0.0702], ["C", 0.3333, 0.8333, 0.0702], ["C", 0.1667, 1.0, 0.0702], ["C", 0.3333, 0.3333, 0.0702], ["C", 0.5, 0.6667, 0.0702], ["C", 0.5, 0.1667, 0.0702], ["C", 0.6667, 0.5, 0.0702], ["C", 0.8333, 0.8333, 0.0702], ["C", 0.6667, 1.0, 0.0702], ["C", 0.8333, 0.3333, 0.0702], ["C", 0.0, 0.6667, 0.0702], ["C", 0.0, 0.1667, 0.0702], ["Si", 0.1667, 0.5, 0.1124], ["Si", 0.3333, 0.8333, 0.1124], ["Si", 0.1667, 1.0, 0.1124], ["Si", 0.3333, 0.3333, 0.1124], ["Si", 0.5, 0.6667, 0.1124], ["Si", 0.5, 0.1667, 0.1124], ["Si", 0.6667, 0.5, 0.1124], ["Si", 0.8333, 0.8333, 0.1124], ["Si", 0.6667, 1.0, 0.1124], ["Si", 0.8333, 0.3333, 0.1124], ["Si", 0.0, 0.6667, 0.1124], ["Si", 0.0, 0.1667, 0.1124], ["C", 0.1667, 0.6667, 0.1265], ["C", 0.3333, 0.0, 0.1265], ["C", 0.1667, 0.1667, 0.1265], ["C", 0.3333, 0.5, 0.1265], ["C", 0.5, 0.8333, 0.1265], ["C", 0.5, 0.3333, 0.1265], ["C", 0.6667, 0.6667, 0.1265], ["C", 0.8333, 0.0, 0.1265], ["C", 0.6667, 0.1667, 0.1265], ["C", 0.8333, 0.5, 0.1265], ["C", 0.0, 0.8333, 0.1265], ["C", 0.0, 0.3333, 0.1265], ["Si", 0.1667, 0.6667, 0.1687], ["Si", 0.3333, 0.0, 0.1687], ["Si", 0.1667, 0.1667, 0.1687], ["Si", 0.3333, 0.5, 0.1687], ["Si", 0.5, 0.8333, 0.1687], ["Si", 0.5, 0.3333, 0.1687], ["Si", 0.6667, 0.6667, 0.1687], ["Si", 0.8333, 0.0, 0.1687], ["Si", 0.6667, 0.1667, 0.1687], ["Si", 0.8333, 0.5, 0.1687], ["Si", 0.0, 0.8333, 0.1687], ["Si", 0.0, 0.3333, 0.1687], ["C", 1.0, 0.5, 0.1826], ["C", 0.1667, 0.8333, 0.1826], ["C", 0.0, 0.0, 0.1826], ["C", 0.1667, 0.3333, 0.1826], ["C", 0.3333, 0.6667, 0.1826], ["C", 0.3333, 0.1667, 0.1826], ["C", 0.5, 0.5, 0.1826], ["C", 0.6667, 0.8333, 0.1826], ["C", 0.5, 1.0, 0.1826], ["C", 0.6667, 0.3333, 0.1826], ["C", 0.8333, 0.6667, 0.1826], ["C", 0.8333, 0.1667, 0.1826], ["Si", 1.0, 0.5, 0.2249], ["Si", 0.1667, 0.8333, 0.2249], ["Si", 0.0, 0.0, 0.2249], ["Si", 0.1667, 0.3333, 0.2249], ["Si", 0.3333, 0.6667, 0.2249], ["Si", 0.3333, 0.1667, 0.2249], ["Si", 0.5, 0.5, 0.2249], ["Si", 0.6667, 0.8333, 0.2249], ["Si", 0.5, 1.0, 0.2249], ["Si", 0.6667, 0.3333, 0.2249], ["Si", 0.8333, 0.6667, 0.2249], ["Si", 0.8333, 0.1667, 0.2249], ["C", 0.1667, 0.6667, 0.239], ["C", 0.3333, 0.0, 0.239], ["C", 0.1667, 0.1667, 0.239], ["C", 0.3333, 0.5, 0.239], ["C", 0.5, 0.8333, 0.239], ["C", 0.5, 0.3333, 0.239], ["C", 0.6667, 0.6667, 0.239], ["C", 0.8333, 0.0, 0.239], ["C", 0.6667, 0.1667, 0.239], ["C", 0.8333, 0.5, 0.239], ["C", 0.0, 0.8333, 0.239], ["C", 0.0, 0.3333, 0.239], ["H", 0.1667, 0.6667, 0.2629], ["H", 0.3333, 0.0, 0.2629], ["H", 0.1667, 0.1667, 0.2629], ["H", 0.3333, 0.5, 0.2629], ["H", 0.5, 0.8333, 0.2629], ["H", 0.5, 0.3333, 0.2629], ["H", 0.6667, 0.6667, 0.2629], ["H", 0.8333, 0.0, 0.2629], ["H", 0.6667, 0.1667, 0.2629], ["H", 0.8333, 0.5, 0.2629], ["H", 0.0, 0.8333, 0.2629], ["H", 0.0, 0.3333, 0.2629], ["O", 0.1233, 0.7539, 0.706], ["Ta", 0.2838, 0.8584, 0.8052], ["Ta", 0.62, 0.0478, 0.8881], ["O", 0.6825, 0.3392, 0.9627], ["Ta", 0.7404, 0.3799, 0.8441], ["O", 0.6544, 0.8503, 0.6509], ["O", 0.7619, 0.6266, 0.7065], ["O", 0.5456, 0.8353, 0.7988], ["O", 0.1892, 0.3338, 0.8589], ["Ta", 0.659, 0.4748, 0.9341], ["O", 0.3886, 0.7427, 0.7013], ["O", 0.9981, 0.4903, 0.966], ["O", 0.6548, 0.315, 0.6479], ["O", 0.8729, 0.7057, 0.7738], ["O", 0.3075, 0.8298, 0.7648], ["Ta", 0.836, 0.0113, 0.9334], ["O", 0.7748, 0.416, 0.7398], ["Ta", 0.215, 0.6829, 0.68], ["O", 0.2181, 0.0645, 0.9153], ["O", 0.5918, 0.6503, 0.7482], ["O", 0.1689, 0.3274, 0.6496], ["Dy", 0.5664, 0.6512, 0.686], ["O", 0.5861, 0.4432, 0.7759], ["Dy", 0.4473, 0.2179, 0.7976], ["O", 0.5264, 0.0363, 0.7042], ["O", 0.8152, 0.1444, 0.6481], ["O", 0.6928, 0.8555, 0.9628], ["O", 0.4724, 0.1415, 0.7535], ["O", 0.5741, 0.3008, 0.7012], ["Dy", 0.0776, 0.6677, 0.8652], ["O", 0.8252, 0.4712, 0.9153], ["Ta", 0.207, 0.2255, 0.9347], ["O", 0.0037, 0.9998, 0.649], ["O", 0.7043, 0.9139, 0.7077], ["O", 0.09, 0.7471, 0.8194], ["O", 0.0501, 0.4287, 0.9087], ["Dy", 0.4249, 0.4224, 0.8713], ["O", 0.3228, 0.6588, 0.6472], ["O", 0.6769, 0.2348, 0.8715], ["O", 0.8446, 0.6646, 0.6508], ["O", 0.32, 0.3979, 0.9154], ["Ta", 0.285, 0.944, 0.9305], ["Dy", 0.0103, 0.8563, 0.6808], ["O", 0.6653, 0.6216, 0.905], ["Ta", 0.8118, 0.7548, 0.8744], ["O", 0.9891, 0.0234, 0.9622], ["Dy", 0.4865, 0.6691, 0.9292], ["Ta", 0.8974, 0.3663, 0.9348], ["O", 0.4531, 0.5553, 0.8209], ["O", 0.3524, 0.181, 0.6457], ["O", 0.3048, 0.3071, 0.7837], ["O", 0.7261, 0.2833, 0.8089], ["Ta", 0.6524, 0.207, 0.7344], ["O", 0.1217, 0.4941, 0.6985], ["Ta", 0.488, 0.7386, 0.8384], ["Dy", 0.8994, 0.0416, 0.7402], ["O", 0.1624, 0.8468, 0.9639], ["Ta", 0.1865, 0.3624, 0.6914], ["O", 0.8241, 0.5834, 0.8588], ["Dy", 0.2169, 0.9511, 0.7398], ["Dy", 0.4873, 0.8024, 0.7476], ["O", 0.4523, 0.0237, 0.9025], ["Ta", 0.7336, 0.5781, 0.7489], ["O", 0.8917, 0.0109, 0.7886], ["O", 0.1958, 0.7863, 0.9056], ["O", 0.5114, 0.017, 0.6497], ["O", 0.5194, 0.5077, 0.9616], ["O", 0.3047, 0.7292, 0.8369], ["O", 0.0768, 0.2143, 0.7165], ["O", 0.9577, 0.4258, 0.8546], ["O", 0.2814, 0.0573, 0.6968], ["O", 0.18, 0.8221, 0.6501], ["Ta", 0.6774, 0.0268, 0.6778], ["O", 0.8632, 0.8932, 0.9069], ["O", 0.7193, 0.7853, 0.8431], ["O", 0.8761, 0.1358, 0.8513], ["O", 0.0077, 0.521, 0.6507], ["O", 0.3297, 0.5839, 0.7638], ["O", 0.7082, 0.0921, 0.7577], ["O", 0.5899, 0.9415, 0.8529], ["O", 0.1611, 0.3217, 0.9655], ["Ta", 0.013, 0.2884, 0.8736], ["O", 0.5523, 0.3609, 0.8395], ["O", 0.3461, 0.6674, 0.9623], ["O", 0.5254, 0.3433, 0.9085], ["O", 0.6337, 0.909, 0.9138], ["O", 0.8454, 0.1814, 0.9635], ["O", 0.9999, 0.8555, 0.86], ["O", 0.5149, 0.5157, 0.6486], ["O", 0.8092, 0.6395, 0.9624], ["O", 0.3183, 0.1782, 0.9645], ["O", 0.0074, 0.9265, 0.7273], ["Dy", 0.7337, 0.0626, 0.8093], ["O", 0.2047, 0.9874, 0.7901], ["O", 0.029, 0.1711, 0.912], ["Ta", 0.4526, 0.1468, 0.6762], ["Ta", 0.4284, 0.501, 0.7796], ["O", 0.784, 0.2111, 0.7005], ["O", 0.4361, 0.028, 0.82], ["O", 0.8034, 0.1715, 0.911], ["Dy", 0.8077, 0.464, 0.6806], ["Dy", 0.9759, 0.8776, 0.8084], ["O", 0.4534, 0.9906, 0.9609], ["O", 0.3737, 0.4536, 0.7038], ["O", 0.4546, 0.6482, 0.877]]}, "structure_after_r2scan": {"lattice_angstrom": [[9.228, 5.328, 0.0], [-9.228, 5.328, 0.0], [0.0, 0.0, 44.785]], "sites_fractional": [["Si", 0.0018, 0.5034, 0.6138], ["Si", 0.1698, 0.8308, 0.6128], ["Si", 0.0018, 0.0002, 0.6131], ["Si", 0.1685, 0.3322, 0.6126], ["Si", 0.3317, 0.6638, 0.6107], ["Si", 0.3358, 0.1703, 0.6096], ["Si", 0.5039, 0.5025, 0.6126], ["Si", 0.6663, 0.8355, 0.6129], ["Si", 0.5017, 0.0014, 0.6109], ["Si", 0.665, 0.3309, 0.611], ["Si", 0.8356, 0.6673, 0.6138], ["Si", 0.8323, 0.1636, 0.6117], ["C", 0.1665, 0.6655, 0.5975], ["C", 0.3342, 0.9998, 0.5982], ["C", 0.1668, 0.1668, 0.5979], ["C", 0.3345, 0.4985, 0.5981], ["C", 0.4997, 0.8334, 0.5983], ["C", 0.5024, 0.3362, 0.597], ["C", 0.6704, 0.6707, 0.599], ["C", 0.8342, 0.999, 0.5983], ["C", 0.6677, 0.1659, 0.5973], ["C", 0.8335, 0.4997, 0.599], ["C", 0.0028, 0.8328, 0.5992], ["C", 0.0004, 0.3339, 0.5999], ["Si", 0.1658, 0.6661, 0.5557], ["Si", 0.3331, 0.9993, 0.5557], ["Si", 0.1663, 0.1667, 0.5558], ["Si", 0.3334, 0.4992, 0.5559], ["Si", 0.5001, 0.8334, 0.5557], ["Si", 0.5007, 0.3345, 0.5554], ["Si", 0.6679, 0.6679, 0.5564], ["Si", 0.8333, 0.9992, 0.556], ["Si", 0.6668, 0.1664, 0.5554], ["Si", 0.8335, 0.5002, 0.5563], ["Si", 0.0003, 0.8329, 0.5565], ["Si", 0.0, 0.3337, 0.5565], ["C", 0.1667, 0.5, 0.5417], ["C", 0.3333, 0.8333, 0.5417], ["C", 0.1667, 1.0, 0.5417], ["C", 0.3333, 0.3333, 0.5417], ["C", 0.5, 0.6667, 0.5417], ["C", 0.5, 0.1667, 0.5417], ["C", 0.6667, 0.5, 0.5417], ["C", 0.8333, 0.8333, 0.5417], ["C", 0.6667, 1.0, 0.5417], ["C", 0.8333, 0.3333, 0.5417], ["C", 0.0, 0.6667, 0.5417], ["C", 0.0, 0.1667, 0.5417], ["Si", 0.1667, 0.5, 0.4995], ["Si", 0.3333, 0.8333, 0.4995], ["Si", 0.1667, 1.0, 0.4995], ["Si", 0.3333, 0.3333, 0.4995], ["Si", 0.5, 0.6667, 0.4995], ["Si", 0.5, 0.1667, 0.4995], ["Si", 0.6667, 0.5, 0.4995], ["Si", 0.8333, 0.8333, 0.4995], ["Si", 0.6667, 1.0, 0.4995], ["Si", 0.8333, 0.3333, 0.4995], ["Si", 0.0, 0.6667, 0.4995], ["Si", 0.0, 0.1667, 0.4995], ["C", 0.1667, 0.6667, 0.4854], ["C", 0.3333, 0.0, 0.4854], ["C", 0.1667, 0.1667, 0.4854], ["C", 0.3333, 0.5, 0.4854], ["C", 0.5, 0.8333, 0.4854], ["C", 0.5, 0.3333, 0.4854], ["C", 0.6667, 0.6667, 0.4854], ["C", 0.8333, 0.0, 0.4854], ["C", 0.6667, 0.1667, 0.4854], ["C", 0.8333, 0.5, 0.4854], ["C", 0.0, 0.8333, 0.4854], ["C", 0.0, 0.3333, 0.4854], ["Si", 0.1667, 0.6667, 0.4432], ["Si", 0.3333, 0.0, 0.4432], ["Si", 0.1667, 0.1667, 0.4432], ["Si", 0.3333, 0.5, 0.4432], ["Si", 0.5, 0.8333, 0.4432], ["Si", 0.5, 0.3333, 0.4432], ["Si", 0.6667, 0.6667, 0.4432], ["Si", 0.8333, 0.0, 0.4432], ["Si", 0.6667, 0.1667, 0.4432], ["Si", 0.8333, 0.5, 0.4432], ["Si", 0.0, 0.8333, 0.4432], ["Si", 0.0, 0.3333, 0.4432], ["C", 1.0, 0.5, 0.4293], ["C", 0.1667, 0.8333, 0.4293], ["C", 0.0, 0.0, 0.4293], ["C", 0.1667, 0.3333, 0.4293], ["C", 0.3333, 0.6667, 0.4293], ["C", 0.3333, 0.1667, 0.4293], ["C", 0.5, 0.5, 0.4293], ["C", 0.6667, 0.8333, 0.4293], ["C", 0.5, 1.0, 0.4293], ["C", 0.6667, 0.3333, 0.4293], ["C", 0.8333, 0.6667, 0.4293], ["C", 0.8333, 0.1667, 0.4293], ["Si", 1.0, 0.5, 0.387], ["Si", 0.1667, 0.8333, 0.387], ["Si", 0.0, 0.0, 0.387], ["Si", 0.1667, 0.3333, 0.387], ["Si", 0.3333, 0.6667, 0.387], ["Si", 0.3333, 0.1667, 0.387], ["Si", 0.5, 0.5, 0.387], ["Si", 0.6667, 0.8333, 0.387], ["Si", 0.5, 1.0, 0.387], ["Si", 0.6667, 0.3333, 0.387], ["Si", 0.8333, 0.6667, 0.387], ["Si", 0.8333, 0.1667, 0.387], ["C", 0.1667, 0.6667, 0.3729], ["C", 0.3333, 0.0, 0.3729], ["C", 0.1667, 0.1667, 0.3729], ["C", 0.3333, 0.5, 0.3729], ["C", 0.5, 0.8333, 0.3729], ["C", 0.5, 0.3333, 0.3729], ["C", 0.6667, 0.6667, 0.3729], ["C", 0.8333, 0.0, 0.3729], ["C", 0.6667, 0.1667, 0.3729], ["C", 0.8333, 0.5, 0.3729], ["C", 0.0, 0.8333, 0.3729], ["C", 0.0, 0.3333, 0.3729], ["H", 0.1667, 0.6667, 0.349], ["H", 0.3333, 0.0, 0.349], ["H", 0.1667, 0.1667, 0.349], ["H", 0.3333, 0.5, 0.349], ["H", 0.5, 0.8333, 0.349], ["H", 0.5, 0.3333, 0.349], ["H", 0.6667, 0.6667, 0.349], ["H", 0.8333, 0.0, 0.349], ["H", 0.6667, 0.1667, 0.349], ["H", 0.8333, 0.5, 0.349], ["H", 0.0, 0.8333, 0.349], ["H", 0.0, 0.3333, 0.349], ["Si", 0.0003, 0.5, 0.0021], ["Si", 0.1629, 0.8339, 0.0002], ["Si", 0.9973, 0.0013, 0.9996], ["Si", 0.1646, 0.331, 0.0015], ["Si", 0.3341, 0.6657, 0.9982], ["Si", 0.3301, 0.1678, 0.001], ["Si", 0.5022, 0.5004, 0.9991], ["Si", 0.6694, 0.836, 0.9997], ["Si", 0.488, 0.9954, 0.9968], ["Si", 0.6677, 0.331, 0.0002], ["Si", 0.8285, 0.6612, 0.9979], ["Si", 0.8332, 0.1673, 0.0007], ["C", 0.1679, 0.6681, 0.0133], ["C", 0.3296, 0.0003, 0.0141], ["C", 0.1633, 0.1645, 0.015], ["C", 0.3339, 0.499, 0.0132], ["C", 0.4997, 0.8345, 0.0123], ["C", 0.5013, 0.3338, 0.0134], ["C", 0.6659, 0.6674, 0.0134], ["C", 0.833, 0.0015, 0.0142], ["C", 0.6619, 0.1617, 0.0124], ["C", 0.8325, 0.499, 0.0143], ["C", 0.9944, 0.8315, 0.0125], ["C", 0.9991, 0.3328, 0.015], ["Si", 0.1675, 0.6672, 0.0559], ["Si", 0.3329, 1.0, 0.056], ["Si", 0.1657, 0.1656, 0.0566], ["Si", 0.334, 0.5002, 0.0558], ["Si", 0.5, 0.8338, 0.0552], ["Si", 0.5004, 0.3337, 0.056], ["Si", 0.6664, 0.6667, 0.0557], ["Si", 0.8333, 0.0002, 0.0563], ["Si", 0.665, 0.1649, 0.0555], ["Si", 0.8329, 0.5, 0.0562], ["Si", 0.9985, 0.8329, 0.0555], ["Si", 0.9997, 0.3329, 0.0567], ["C", 0.1667, 0.5, 0.0702], ["C", 0.3333, 0.8333, 0.0702], ["C", 0.1667, 1.0, 0.0702], ["C", 0.3333, 0.3333, 0.0702], ["C", 0.5, 0.6667, 0.0702], ["C", 0.5, 0.1667, 0.0702], ["C", 0.6667, 0.5, 0.0702], ["C", 0.8333, 0.8333, 0.0702], ["C", 0.6667, 1.0, 0.0702], ["C", 0.8333, 0.3333, 0.0702], ["C", 0.0, 0.6667, 0.0702], ["C", 0.0, 0.1667, 0.0702], ["Si", 0.1667, 0.5, 0.1124], ["Si", 0.3333, 0.8333, 0.1124], ["Si", 0.1667, 1.0, 0.1124], ["Si", 0.3333, 0.3333, 0.1124], ["Si", 0.5, 0.6667, 0.1124], ["Si", 0.5, 0.1667, 0.1124], ["Si", 0.6667, 0.5, 0.1124], ["Si", 0.8333, 0.8333, 0.1124], ["Si", 0.6667, 1.0, 0.1124], ["Si", 0.8333, 0.3333, 0.1124], ["Si", 0.0, 0.6667, 0.1124], ["Si", 0.0, 0.1667, 0.1124], ["C", 0.1667, 0.6667, 0.1265], ["C", 0.3333, 0.0, 0.1265], ["C", 0.1667, 0.1667, 0.1265], ["C", 0.3333, 0.5, 0.1265], ["C", 0.5, 0.8333, 0.1265], ["C", 0.5, 0.3333, 0.1265], ["C", 0.6667, 0.6667, 0.1265], ["C", 0.8333, 0.0, 0.1265], ["C", 0.6667, 0.1667, 0.1265], ["C", 0.8333, 0.5, 0.1265], ["C", 0.0, 0.8333, 0.1265], ["C", 0.0, 0.3333, 0.1265], ["Si", 0.1667, 0.6667, 0.1687], ["Si", 0.3333, 0.0, 0.1687], ["Si", 0.1667, 0.1667, 0.1687], ["Si", 0.3333, 0.5, 0.1687], ["Si", 0.5, 0.8333, 0.1687], ["Si", 0.5, 0.3333, 0.1687], ["Si", 0.6667, 0.6667, 0.1687], ["Si", 0.8333, 0.0, 0.1687], ["Si", 0.6667, 0.1667, 0.1687], ["Si", 0.8333, 0.5, 0.1687], ["Si", 0.0, 0.8333, 0.1687], ["Si", 0.0, 0.3333, 0.1687], ["C", 1.0, 0.5, 0.1826], ["C", 0.1667, 0.8333, 0.1826], ["C", 0.0, 0.0, 0.1826], ["C", 0.1667, 0.3333, 0.1826], ["C", 0.3333, 0.6667, 0.1826], ["C", 0.3333, 0.1667, 0.1826], ["C", 0.5, 0.5, 0.1826], ["C", 0.6667, 0.8333, 0.1826], ["C", 0.5, 1.0, 0.1826], ["C", 0.6667, 0.3333, 0.1826], ["C", 0.8333, 0.6667, 0.1826], ["C", 0.8333, 0.1667, 0.1826], ["Si", 1.0, 0.5, 0.2249], ["Si", 0.1667, 0.8333, 0.2249], ["Si", 0.0, 0.0, 0.2249], ["Si", 0.1667, 0.3333, 0.2249], ["Si", 0.3333, 0.6667, 0.2249], ["Si", 0.3333, 0.1667, 0.2249], ["Si", 0.5, 0.5, 0.2249], ["Si", 0.6667, 0.8333, 0.2249], ["Si", 0.5, 1.0, 0.2249], ["Si", 0.6667, 0.3333, 0.2249], ["Si", 0.8333, 0.6667, 0.2249], ["Si", 0.8333, 0.1667, 0.2249], ["C", 0.1667, 0.6667, 0.239], ["C", 0.3333, 0.0, 0.239], ["C", 0.1667, 0.1667, 0.239], ["C", 0.3333, 0.5, 0.239], ["C", 0.5, 0.8333, 0.239], ["C", 0.5, 0.3333, 0.239], ["C", 0.6667, 0.6667, 0.239], ["C", 0.8333, 0.0, 0.239], ["C", 0.6667, 0.1667, 0.239], ["C", 0.8333, 0.5, 0.239], ["C", 0.0, 0.8333, 0.239], ["C", 0.0, 0.3333, 0.239], ["H", 0.1667, 0.6667, 0.2629], ["H", 0.3333, 0.0, 0.2629], ["H", 0.1667, 0.1667, 0.2629], ["H", 0.3333, 0.5, 0.2629], ["H", 0.5, 0.8333, 0.2629], ["H", 0.5, 0.3333, 0.2629], ["H", 0.6667, 0.6667, 0.2629], ["H", 0.8333, 0.0, 0.2629], ["H", 0.6667, 0.1667, 0.2629], ["H", 0.8333, 0.5, 0.2629], ["H", 0.0, 0.8333, 0.2629], ["H", 0.0, 0.3333, 0.2629], ["O", 0.1232, 0.7517, 0.7058], ["Ta", 0.3002, 0.8509, 0.8045], ["Ta", 0.6181, 0.0359, 0.8881], ["O", 0.6785, 0.3325, 0.9631], ["Ta", 0.7425, 0.3703, 0.8445], ["O", 0.6535, 0.8461, 0.6505], ["O", 0.7586, 0.6189, 0.7072], ["O", 0.5179, 0.827, 0.7995], ["O", 0.1914, 0.3211, 0.8597], ["Ta", 0.6596, 0.4678, 0.9347], ["O", 0.3885, 0.7403, 0.7009], ["O", 0.9956, 0.4853, 0.9655], ["O", 0.6546, 0.315, 0.6476], ["O", 0.8789, 0.6995, 0.7741], ["O", 0.31, 0.8263, 0.763], ["Ta", 0.8361, 0.0004, 0.9333], ["O", 0.7771, 0.4091, 0.74], ["Ta", 0.2138, 0.6793, 0.6799], ["O", 0.219, 0.0568, 0.9157], ["O", 0.5955, 0.6462, 0.7494], ["O", 0.1696, 0.3261, 0.6495], ["Dy", 0.5719, 0.6481, 0.6857], ["O", 0.5883, 0.4376, 0.7765], ["Dy", 0.4468, 0.2107, 0.7973], ["O", 0.53, 0.0339, 0.7033], ["O", 0.8106, 0.142, 0.6483], ["O", 0.6929, 0.8494, 0.9627], ["O", 0.4763, 0.1404, 0.7529], ["O", 0.5824, 0.295, 0.7009], ["Dy", 0.0807, 0.6627, 0.8634], ["O", 0.82, 0.4575, 0.9152], ["Ta", 0.2057, 0.2181, 0.9353], ["O", 0.0027, 0.999, 0.649], ["O", 0.7, 0.898, 0.7073], ["O", 0.1035, 0.748, 0.8178], ["O", 0.047, 0.4133, 0.9092], ["Dy", 0.4302, 0.4134, 0.8732], ["O", 0.3215, 0.6582, 0.647], ["O", 0.676, 0.2235, 0.8715], ["O", 0.8418, 0.6645, 0.651], ["O", 0.3191, 0.3911, 0.9162], ["Ta", 0.2814, 0.9325, 0.9305], ["Dy", 0.0139, 0.8573, 0.6803], ["O", 0.6617, 0.608, 0.9036], ["Ta", 0.8116, 0.7453, 0.8736], ["O", 0.9893, 0.018, 0.9622], ["Dy", 0.4859, 0.6609, 0.93], ["Ta", 0.8954, 0.3558, 0.9352], ["O", 0.4493, 0.548, 0.8203], ["O", 0.3528, 0.1793, 0.6458], ["O", 0.3054, 0.2996, 0.7817], ["O", 0.7307, 0.275, 0.8092], ["Ta", 0.6558, 0.2, 0.7342], ["O", 0.1241, 0.4909, 0.6981], ["Ta", 0.4836, 0.725, 0.84], ["Dy", 0.896, 0.0385, 0.739], ["O", 0.1592, 0.8412, 0.9639], ["Ta", 0.1902, 0.3597, 0.6913], ["O", 0.8291, 0.5767, 0.8586], ["Dy", 0.2192, 0.9489, 0.7396], ["Dy", 0.4895, 0.7977, 0.7471], ["O", 0.4473, 0.0059, 0.9016], ["Ta", 0.7365, 0.5719, 0.7498], ["O", 0.8833, 0.9979, 0.7876], ["O", 0.1877, 0.7761, 0.9051], ["O", 0.5104, 0.0136, 0.6492], ["O", 0.5193, 0.5038, 0.9616], ["O", 0.3024, 0.7212, 0.8389], ["O", 0.0825, 0.2113, 0.7164], ["O", 0.9611, 0.4184, 0.8549], ["O", 0.2855, 0.0548, 0.6965], ["O", 0.179, 0.8217, 0.6499], ["Ta", 0.6763, 0.0166, 0.6775], ["O", 0.8627, 0.8799, 0.907], ["O", 0.7046, 0.7663, 0.8441], ["O", 0.8785, 0.1278, 0.8506], ["O", 0.0057, 0.5211, 0.6507], ["O", 0.3307, 0.5767, 0.7625], ["O", 0.6946, 0.0724, 0.7582], ["O", 0.5919, 0.9305, 0.8528], ["O", 0.1579, 0.3159, 0.9653], ["Ta", 0.0144, 0.2777, 0.8736], ["O", 0.5545, 0.3523, 0.8399], ["O", 0.3452, 0.6639, 0.9622], ["O", 0.5223, 0.3326, 0.9097], ["O", 0.634, 0.8978, 0.9134], ["O", 0.8432, 0.1734, 0.9632], ["O", 0.9961, 0.8507, 0.8572], ["O", 0.5156, 0.5128, 0.6484], ["O", 0.8075, 0.6337, 0.9621], ["O", 0.3187, 0.1773, 0.9648], ["O", 0.0074, 0.9237, 0.7273], ["Dy", 0.7284, 0.0518, 0.8093], ["O", 0.2174, 0.9878, 0.7896], ["O", 0.0279, 0.1587, 0.9116], ["Ta", 0.4559, 0.1439, 0.6755], ["Ta", 0.4285, 0.4942, 0.7788], ["O", 0.7917, 0.1872, 0.7037], ["O", 0.4412, 0.0244, 0.82], ["O", 0.8027, 0.1589, 0.9106], ["Dy", 0.8069, 0.4675, 0.6797], ["Dy", 0.9906, 0.8798, 0.8066], ["O", 0.452, 0.9851, 0.9607], ["O", 0.3778, 0.4536, 0.7037], ["O", 0.4455, 0.6351, 0.8779]]}, "definitions": "The barrier for holes is the channel's valence edge less the insulator's, and that for electrons is the insulator's conduction edge less the channel's. By our own rule, the glass's valence edge passes over one filled level for every 20 anions, which in oxides usually puts it 0.2 to 0.7 eV under the highest, and with nitrogen can put it further. Its conduction edge passes over up to as many empty levels that are spread over fewer than ten atoms.", "run_times": ["r²SCAN and HSE06 on the channel's crystal in our DFT code (8 atoms): 8 s on 16 vCPUs (Intel Xeon).", "melt, quench and vibrations of the glass with PET-MAD, 6 runs (93 atoms): 1,343 to 2,155 s each on 4 vCPUs (AMD EPYC).", "r²SCAN relaxation of the glass in our DFT code, 6 runs (93 atoms): 147 to 464 s each on 16 vCPUs (AMD EPYC, Intel Xeon).", "levels of the glass in our DFT code, once with HSE06 and twice with dielectric-dependent PBE0, 6 runs (93 atoms): 203 to 456 s each on 16 vCPUs (AMD EPYC, Intel Xeon).", "melt and quench of the insulator on the channel with PET-MAD, 10 runs (273 atoms): 717 to 4,980 s each on 16 vCPUs (AMD EPYC, Intel Xeon).", "r²SCAN relaxation of the stack in our DFT code, 10 runs (369 atoms): 202 to 320 s each on 16 vCPUs (AMD EPYC)."]}